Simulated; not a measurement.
{"formula": "CaCrO4", "space_group": "Cmcm", "property": "infrared spectrum", "method": {"name": "r²SCAN, from the harmonic vibrations at Γ and the Born charges", "program": "dft", "known_error": "In our tests of r²SCAN on 200 measured infrared and Raman lines of 41 crystals, half of the frequencies were within 1.6% and nine in ten within 7%, soft ones worst, but no intensity was compared with a measurement."}, "notes": ["By symmetry, the optical modes are 5Ag + 4B1g + 2B2g + 4B3g, seen in Raman spectra alone; 5B1u + 6B2u + 4B3u, seen in infrared spectra alone; and 3Au, seen in neither.", "Only a few kinds of bond are examined in naming a mode's motion, so it may also stretch others.", "The lines are at their harmonic, transverse frequencies. Stability away from Γ wasn't calculated. Intensities are areas, averaged over directions and for a mole of the formula as it's written. A relative one has the largest as 100, and is null where symmetry forbids the line. Brackets give the direction of the field that is absorbed. Only the main shares of the kinetic energy are given.", "The remaining notes are on the crystal's structure and ground state.", "In a chromate or an alkali metal's vanadate, the gap in r²SCAN can be too wide, as four were by 15 to 23% in our tests."], "structure": {"cell": {"a": 5.674, "b": 8.735, "c": 7.357}, "sites": [["Ca", "4a", 0, 0, 0], ["Cr", "4c", 0, 0.3657, 0.25], ["O", "8f", 0, 0.2611, 0.0689], ["O", "8g", 0.2416, 0.474, 0.25]], "relaxed_in": "r²SCAN", "starting_structure": "a guess, made by putting other elements into another crystal's structure, and relaxing or resizing it with learned potentials"}, "values": {"infrared_active_lines": 15, "strongest_line_cm-1": 854, "its_intensity_km_per_mol": 1144, "total_intensity_km_per_mol": 3767, "highest_polar_longitudinal_frequency_cm-1": 1026, "lines": [{"frequency_cm-1": 58, "symmetry": "B3u (∥ a)", "relative_intensity": 2, "raman_active": false, "kinetic_energy": "O 86%", "motion": "turns CrO₄ groups"}, {"frequency_cm-1": 76, "symmetry": "Au", "relative_intensity": null, "raman_active": false, "kinetic_energy": "O 52%, Ca 48%"}, {"frequency_cm-1": 94, "symmetry": "B3g", "relative_intensity": null, "raman_active": true, "kinetic_energy": "O 65%, Cr 35%", "motion": "shifts CrO₄ groups"}, {"frequency_cm-1": 96, "symmetry": "B1u (∥ c)", "relative_intensity": 2, "raman_active": false, "kinetic_energy": "O 62%, Ca 36%", "motion": "turns CrO₄ groups"}, {"frequency_cm-1": 119, "symmetry": "B1g", "relative_intensity": null, "raman_active": true, "kinetic_energy": "O 88%", "motion": "turns CrO₄ groups"}, {"frequency_cm-1": 136, "symmetry": "Ag", "relative_intensity": null, "raman_active": true, "kinetic_energy": "O 53%, Cr 47%", "motion": "shifts CrO₄ groups"}, {"frequency_cm-1": 152, "symmetry": "B1g", "relative_intensity": null, "raman_active": true, "kinetic_energy": "O 68%, Cr 32%", "motion": "shifts CrO₄ groups"}, {"frequency_cm-1": 184, "symmetry": "B1u (∥ c)", "relative_intensity": 2, "raman_active": false, "kinetic_energy": "Ca 85%"}, {"frequency_cm-1": 205, "symmetry": "Au", "relative_intensity": null, "raman_active": false, "kinetic_energy": "O 50%, Ca 50%"}, {"frequency_cm-1": 207, "symmetry": "B2g", "relative_intensity": null, "raman_active": true, "kinetic_energy": "O 100%", "motion": "turns CrO₄ groups"}, {"frequency_cm-1": 223, "symmetry": "B3u (∥ a)", "relative_intensity": 31, "raman_active": false, "kinetic_energy": "Ca 61%, O 33%"}, {"frequency_cm-1": 228, "symmetry": "B2u (∥ b)", "relative_intensity": 22, "raman_active": false, "kinetic_energy": "Ca 74%, O 16%"}, {"frequency_cm-1": 255, "symmetry": "B3g", "relative_intensity": null, "raman_active": true, "kinetic_energy": "O 80%, Cr 20%", "motion": "turns CrO₄ groups"}, {"frequency_cm-1": 287, "symmetry": "B1u (∥ c)", "relative_intensity": 18, "raman_active": false, "kinetic_energy": "Ca 49%, O 43%"}, {"frequency_cm-1": 300, "symmetry": "B2u (∥ b)", "relative_intensity": 0, "raman_active": false, "kinetic_energy": "Ca 95%"}, {"frequency_cm-1": 367, "symmetry": "Ag", "relative_intensity": null, "raman_active": true, "kinetic_energy": "O 98%", "motion": "bends CrO₄ groups"}, {"frequency_cm-1": 373, "symmetry": "B2u (∥ b)", "relative_intensity": 2, "raman_active": false, "kinetic_energy": "O 91%", "motion": "bends CrO₄ groups"}, {"frequency_cm-1": 394, "symmetry": "Au", "relative_intensity": null, "raman_active": false, "kinetic_energy": "O 97%", "motion": "bends CrO₄ groups"}, {"frequency_cm-1": 394, "symmetry": "B3u (∥ a)", "relative_intensity": 0, "raman_active": false, "kinetic_energy": "O 75%, Cr 24%", "motion": "bends CrO₄ groups"}, {"frequency_cm-1": 397, "symmetry": "B2g", "relative_intensity": null, "raman_active": true, "kinetic_energy": "O 100%", "motion": "bends CrO₄ groups"}, {"frequency_cm-1": 398, "symmetry": "B2u (∥ b)", "relative_intensity": 3, "raman_active": false, "kinetic_energy": "O 83%, Cr 15%", "motion": "bends CrO₄ groups"}, {"frequency_cm-1": 402, "symmetry": "Ag", "relative_intensity": null, "raman_active": true, "kinetic_energy": "O 82%, Cr 18%", "motion": "bends CrO₄ groups"}, {"frequency_cm-1": 408, "symmetry": "B1g", "relative_intensity": null, "raman_active": true, "kinetic_energy": "O 79%, Cr 21%", "motion": "bends CrO₄ groups"}, {"frequency_cm-1": 433, "symmetry": "B1u (∥ c)", "relative_intensity": 4, "raman_active": false, "kinetic_energy": "O 81%", "motion": "bends CrO₄ groups"}, {"frequency_cm-1": 447, "symmetry": "B3g", "relative_intensity": null, "raman_active": true, "kinetic_energy": "O 87%", "motion": "bends CrO₄ groups"}, {"frequency_cm-1": 854, "symmetry": "B3u (∥ a)", "relative_intensity": 100, "raman_active": false, "kinetic_energy": "O 64%, Cr 36%", "motion": "stretches Cr–O antisymmetrically"}, {"frequency_cm-1": 854, "symmetry": "B1g", "relative_intensity": null, "raman_active": true, "kinetic_energy": "O 65%, Cr 35%", "motion": "stretches Cr–O antisymmetrically"}, {"frequency_cm-1": 874, "symmetry": "B2u (∥ b)", "relative_intensity": 40, "raman_active": false, "kinetic_energy": "O 82%, Cr 18%", "motion": "stretches Cr–O"}, {"frequency_cm-1": 887, "symmetry": "Ag", "relative_intensity": null, "raman_active": true, "kinetic_energy": "O 83%, Cr 17%", "motion": "stretches Cr–O"}, {"frequency_cm-1": 949, "symmetry": "B1u (∥ c)", "relative_intensity": 69, "raman_active": false, "kinetic_energy": "O 66%, Cr 34%", "motion": "stretches Cr–O antisymmetrically"}, {"frequency_cm-1": 965, "symmetry": "Ag", "relative_intensity": null, "raman_active": true, "kinetic_energy": "O 85%, Cr 15%", "motion": "stretches Cr–O"}, {"frequency_cm-1": 968, "symmetry": "B2u (∥ b)", "relative_intensity": 35, "raman_active": false, "kinetic_energy": "O 85%", "motion": "stretches Cr–O"}, {"frequency_cm-1": 1009, "symmetry": "B3g", "relative_intensity": null, "raman_active": true, "kinetic_energy": "O 67%, Cr 33%", "motion": "stretches Cr–O antisymmetrically"}]}, "ground_state": {"method": "r²SCAN", "program": "dft", "energy_above_hull_meV_per_atom": 41, "magnetic_order": "none"}, "notes_on_the_results": {"notes": ["The Born charges, as means over directions and each element's atoms, are 2.82 for Ca, 3.15 for Cr and −1.49 for O. A line's dipole needn't follow from the mean Born charges, since their principal values run from −3.35 to −0.52 for O.", "The remaining notes are on the crystal's structure and ground state.", "The crystal lies 41 meV per atom above another structure of this formula, a measured one (COD 1010939) in space group I4_1/amd."]}, "run_times": {"this_property": ["r²SCAN DFPT Γ-point phonons, permittivity and Born charges with their ground state (12 atoms, 48 k-points, further k-points of its own for the field's response): 22 s on 16 vCPUs (Intel Xeon)."]}}